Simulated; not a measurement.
{"formula": "Zr3ZnN", "space_group": "Pm-3m", "property": "electric field gradients and quadrupole couplings", "method": {"name": "r²SCAN", "program": "dft", "known_error": "In our tests on 74 crystals, 83 quadrupole couplings of various elements lay typically 10% from the measured ones, and within 25% four times in five, though small ones can be far off."}, "notes": ["The gradients are for atoms at rest. Vzz is the tensor's principal value of largest size. A coupling is the size of eQVzz/h, for the isotope's tabulated quadrupole moment Q (Stone, IAEA, INDC(NDS)-0833, 2021)."], "values": {"sites": {"Zr": {"Vzz_1e21_V_per_m2": -16.1, "asymmetry": 0.0, "Vzz_axis": "along ⟨100⟩ (towards a neighbouring N)", "isotope": "91Zr", "quadrupole_coupling_size_MHz": 68.4, "highest_NQR_line_MHz": 20.5}, "Zn": {"Vzz_1e21_V_per_m2": 0.0}, "N": {"Vzz_1e21_V_per_m2": 0.0}}}, "structure": {"cell": {"a": 4.434}, "sites": [["Zr", "3c", 0, 0.5, 0.5], ["Zn", "1a", 0, 0, 0], ["N", "1b", 0.5, 0.5, 0.5]], "relaxed_in": "r²SCAN", "starting_structure": "a calculated one from the Alexandria database"}, "ground_state": {"method": "r²SCAN", "program": "dft", "energy_above_hull_meV_per_atom": 108, "magnetic_order": "none"}, "notes_on_the_results": {"notes": ["Among the atoms of Zr, Vzz lies along 3 different directions.", "The remaining notes are on the crystal's structure and ground state.", "The crystal lies 108 meV per atom above another structure of this formula, one from the Materials Project in space group Cmcm."]}, "run_times": {"this_property": ["r²SCAN single point with electric field gradients, 2 runs (5 atoms): 9 s (2,000 k-points) and 15 s (4,394 k-points) on 4 vCPUs (AMD EPYC)."]}}